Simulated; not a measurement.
{"formula": "Rb2SeO4", "space_group": "Pnma", "property": "infrared spectrum", "method": {"name": "r²SCAN, from the harmonic vibrations at Γ and the Born charges", "program": "dft", "known_error": "In our tests of r²SCAN on 200 measured infrared and Raman lines of 41 crystals, half of the frequencies were within 1.6% and nine in ten within 7%, soft ones worst, but no intensity was compared with a measurement."}, "notes": ["By symmetry, the optical modes are 13Ag + 8B1g + 13B2g + 8B3g, seen in Raman spectra alone; 12B1u + 7B2u + 12B3u, seen in infrared spectra alone; and 8Au, seen in neither.", "Only a few kinds of bond are examined in naming a mode's motion, so it may also stretch others.", "The lines are at their harmonic, transverse frequencies. Stability away from Γ wasn't calculated. Intensities are areas, averaged over directions and for a mole of the formula as it's written. A relative one has the largest as 100, and is null where symmetry forbids the line. Brackets give the direction of the field that is absorbed. Only the main shares of the kinetic energy are given.", "The remaining notes are on the crystal's structure and ground state.", "The gap in r²SCAN is typically 20 to 30% too narrow, by our tests."], "caution": "Some of these results are doubtful; see the notes after them.", "structure": {"cell": {"a": 7.99, "b": 6.145, "c": 10.8}, "sites": [["Rb", "4c", 0.0107, 0.25, 0.2038], ["Rb", "4c", 0.3304, 0.25, 0.9111], ["Se", "4c", 0.2702, 0.25, 0.5791], ["O", "4c", 0.2001, 0.25, 0.435], ["O", "4c", 0.4759, 0.25, 0.5826], ["O", "8d", 0.1979, 0.0308, 0.6494]], "relaxed_in": "r²SCAN", "starting_structure": "a measured one from the Crystallography Open Database"}, "values": {"infrared_active_lines": 31, "strongest_line_cm-1": 857, "its_intensity_km_per_mol": 447, "total_intensity_km_per_mol": 1983, "highest_polar_longitudinal_frequency_cm-1": 909, "lines": [{"frequency_cm-1": 31, "symmetry": "Au", "relative_intensity": null, "raman_active": false, "kinetic_energy": "O 44%, Rb 38%, Se 17%"}, {"frequency_cm-1": 34, "symmetry": "Ag", "relative_intensity": null, "raman_active": true, "kinetic_energy": "Rb 54%, O 34%"}, {"frequency_cm-1": 46, "symmetry": "B1u (∥ c)", "relative_intensity": 0, "raman_active": false, "kinetic_energy": "Rb 58%, Se 23%, O 20%"}, {"frequency_cm-1": 48, "symmetry": "B1g", "relative_intensity": null, "raman_active": true, "kinetic_energy": "Rb 47%, O 27%, Se 25%"}, {"frequency_cm-1": 49, "symmetry": "B3g", "relative_intensity": null, "raman_active": true, "kinetic_energy": "Rb 68%, O 25%"}, {"frequency_cm-1": 58, "symmetry": "B2g", "relative_intensity": null, "raman_active": true, "kinetic_energy": "Rb 83%"}, {"frequency_cm-1": 58, "symmetry": "Au", "relative_intensity": null, "raman_active": false, "kinetic_energy": "Rb 67%, O 24%"}, {"frequency_cm-1": 61, "symmetry": "Ag", "relative_intensity": null, "raman_active": true, "kinetic_energy": "Rb 55%, Se 27%, O 18%"}, {"frequency_cm-1": 62, "symmetry": "B2u (∥ b)", "relative_intensity": 5, "raman_active": false, "kinetic_energy": "O 75%, Rb 18%", "motion": "turns SeO₄ groups"}, {"frequency_cm-1": 64, "symmetry": "B3u (∥ a)", "relative_intensity": 0, "raman_active": false, "kinetic_energy": "Rb 91%"}, {"frequency_cm-1": 64, "symmetry": "B3g", "relative_intensity": null, "raman_active": true, "kinetic_energy": "Rb 63%, O 31%"}, {"frequency_cm-1": 64, "symmetry": "B1g", "relative_intensity": null, "raman_active": true, "kinetic_energy": "Rb 92%"}, {"frequency_cm-1": 70, "symmetry": "B2g", "relative_intensity": null, "raman_active": true, "kinetic_energy": "Rb 76%"}, {"frequency_cm-1": 71, "symmetry": "Ag", "relative_intensity": null, "raman_active": true, "kinetic_energy": "Rb 89%"}, {"frequency_cm-1": 71, "symmetry": "Ag", "relative_intensity": null, "raman_active": true, "kinetic_energy": "Rb 96%"}, {"frequency_cm-1": 72, "symmetry": "B3g", "relative_intensity": null, "raman_active": true, "kinetic_energy": "O 78%, Se 16%", "motion": "turns SeO₄ groups"}, {"frequency_cm-1": 73, "symmetry": "B1u (∥ c)", "relative_intensity": 4, "raman_active": false, "kinetic_energy": "Rb 82%"}, {"frequency_cm-1": 77, "symmetry": "B2u (∥ b)", "relative_intensity": 0, "raman_active": false, "kinetic_energy": "Rb 66%, O 33%"}, {"frequency_cm-1": 78, "symmetry": "B2g", "relative_intensity": null, "raman_active": true, "kinetic_energy": "Rb 47%, Se 28%, O 25%"}, {"frequency_cm-1": 81, "symmetry": "B3u (∥ a)", "relative_intensity": 2, "raman_active": false, "kinetic_energy": "Rb 86%"}, {"frequency_cm-1": 82, "symmetry": "B1g", "relative_intensity": null, "raman_active": true, "kinetic_energy": "O 85%", "motion": "turns SeO₄ groups"}, {"frequency_cm-1": 83, "symmetry": "Au", "relative_intensity": null, "raman_active": false, "kinetic_energy": "Rb 60%, O 28%"}, {"frequency_cm-1": 83, "symmetry": "B3u (∥ a)", "relative_intensity": 0, "raman_active": false, "kinetic_energy": "Rb 90%"}, {"frequency_cm-1": 90, "symmetry": "B2g", "relative_intensity": null, "raman_active": true, "kinetic_energy": "O 51%, Rb 39%"}, {"frequency_cm-1": 92, "symmetry": "B1u (∥ c)", "relative_intensity": 3, "raman_active": false, "kinetic_energy": "O 74%, Rb 22%", "motion": "turns SeO₄ groups"}, {"frequency_cm-1": 93, "symmetry": "B2u (∥ b)", "relative_intensity": 4, "raman_active": false, "kinetic_energy": "O 63%, Rb 31%", "motion": "turns SeO₄ groups"}, {"frequency_cm-1": 93, "symmetry": "Ag", "relative_intensity": null, "raman_active": true, "kinetic_energy": "Se 43%, O 41%, Rb 17%", "motion": "shifts SeO₄ groups"}, {"frequency_cm-1": 95, "symmetry": "Au", "relative_intensity": null, "raman_active": false, "kinetic_energy": "O 82%, Rb 18%", "motion": "turns SeO₄ groups"}, {"frequency_cm-1": 96, "symmetry": "B3g", "relative_intensity": null, "raman_active": true, "kinetic_energy": "Rb 40%, O 33%, Se 27%"}, {"frequency_cm-1": 100, "symmetry": "B1u (∥ c)", "relative_intensity": 6, "raman_active": false, "kinetic_energy": "Rb 49%, O 26%, Se 24%"}, {"frequency_cm-1": 101, "symmetry": "B3u (∥ a)", "relative_intensity": 0, "raman_active": false, "kinetic_energy": "O 73%, Rb 19%", "motion": "turns SeO₄ groups"}, {"frequency_cm-1": 102, "symmetry": "B2g", "relative_intensity": null, "raman_active": true, "kinetic_energy": "Rb 56%, O 24%, Se 20%"}, {"frequency_cm-1": 104, "symmetry": "B1g", "relative_intensity": null, "raman_active": true, "kinetic_energy": "O 51%, Rb 25%, Se 24%"}, {"frequency_cm-1": 108, "symmetry": "Au", "relative_intensity": null, "raman_active": false, "kinetic_energy": "O 67%, Rb 18%", "motion": "turns SeO₄ groups"}, {"frequency_cm-1": 108, "symmetry": "B1u (∥ c)", "relative_intensity": 5, "raman_active": false, "kinetic_energy": "Rb 81%"}, {"frequency_cm-1": 109, "symmetry": "B3u (∥ a)", "relative_intensity": 6, "raman_active": false, "kinetic_energy": "Se 42%, O 34%, Rb 23%", "motion": "shifts SeO₄ groups"}, {"frequency_cm-1": 111, "symmetry": "B2u (∥ b)", "relative_intensity": 10, "raman_active": false, "kinetic_energy": "O 56%, Rb 31%"}, {"frequency_cm-1": 111, "symmetry": "Ag", "relative_intensity": null, "raman_active": true, "kinetic_energy": "Rb 49%, O 36%"}, {"frequency_cm-1": 114, "symmetry": "B2g", "relative_intensity": null, "raman_active": true, "kinetic_energy": "Rb 55%, Se 23%, O 22%"}, {"frequency_cm-1": 115, "symmetry": "B3g", "relative_intensity": null, "raman_active": true, "kinetic_energy": "O 77%, Rb 23%", "motion": "turns SeO₄ groups"}, {"frequency_cm-1": 121, "symmetry": "Ag", "relative_intensity": null, "raman_active": true, "kinetic_energy": "O 46%, Rb 40%"}, {"frequency_cm-1": 121, "symmetry": "B1g", "relative_intensity": null, "raman_active": true, "kinetic_energy": "O 78%, Rb 22%", "motion": "turns SeO₄ groups"}, {"frequency_cm-1": 123, "symmetry": "B1u (∥ c)", "relative_intensity": 3, "raman_active": false, "kinetic_energy": "Rb 53%, O 30%, Se 17%"}, {"frequency_cm-1": 124, "symmetry": "B3u (∥ a)", "relative_intensity": 10, "raman_active": false, "kinetic_energy": "O 38%, Rb 35%, Se 27%"}, {"frequency_cm-1": 128, "symmetry": "B2g", "relative_intensity": null, "raman_active": true, "kinetic_energy": "Rb 45%, O 40%, Se 15%"}, {"frequency_cm-1": 321, "symmetry": "Ag", "relative_intensity": null, "raman_active": true, "kinetic_energy": "O 99%", "motion": "bends SeO₄ groups"}, {"frequency_cm-1": 325, "symmetry": "Au", "relative_intensity": null, "raman_active": false, "kinetic_energy": "O 100%", "motion": "bends SeO₄ groups"}, {"frequency_cm-1": 325, "symmetry": "B2u (∥ b)", "relative_intensity": 0, "raman_active": false, "kinetic_energy": "O 100%", "motion": "bends SeO₄ groups"}, {"frequency_cm-1": 325, "symmetry": "B3u (∥ a)", "relative_intensity": 0, "raman_active": false, "kinetic_energy": "O 100%", "motion": "bends SeO₄ groups"}, {"frequency_cm-1": 328, "symmetry": "B2g", "relative_intensity": null, "raman_active": true, "kinetic_energy": "O 99%", "motion": "bends SeO₄ groups"}, {"frequency_cm-1": 331, "symmetry": "B1g", "relative_intensity": null, "raman_active": true, "kinetic_energy": "O 100%", "motion": "bends SeO₄ groups"}, {"frequency_cm-1": 332, "symmetry": "B3g", "relative_intensity": null, "raman_active": true, "kinetic_energy": "O 100%", "motion": "bends SeO₄ groups"}, {"frequency_cm-1": 333, "symmetry": "B1u (∥ c)", "relative_intensity": 0, "raman_active": false, "kinetic_energy": "O 99%", "motion": "bends SeO₄ groups"}, {"frequency_cm-1": 394, "symmetry": "B1u (∥ c)", "relative_intensity": 27, "raman_active": false, "kinetic_energy": "O 74%, Se 25%", "motion": "bends SeO₄ groups"}, {"frequency_cm-1": 398, "symmetry": "B2u (∥ b)", "relative_intensity": 30, "raman_active": false, "kinetic_energy": "O 75%, Se 25%", "motion": "bends SeO₄ groups"}, {"frequency_cm-1": 398, "symmetry": "Au", "relative_intensity": null, "raman_active": false, "kinetic_energy": "O 75%, Se 25%", "motion": "bends SeO₄ groups"}, {"frequency_cm-1": 399, "symmetry": "Ag", "relative_intensity": null, "raman_active": true, "kinetic_energy": "O 76%, Se 24%", "motion": "bends SeO₄ groups"}, {"frequency_cm-1": 404, "symmetry": "B3u (∥ a)", "relative_intensity": 34, "raman_active": false, "kinetic_energy": "O 76%, Se 24%", "motion": "bends SeO₄ groups"}, {"frequency_cm-1": 405, "symmetry": "B3g", "relative_intensity": null, "raman_active": true, "kinetic_energy": "O 77%, Se 23%", "motion": "bends SeO₄ groups"}, {"frequency_cm-1": 405, "symmetry": "B2g", "relative_intensity": null, "raman_active": true, "kinetic_energy": "O 78%, Se 21%", "motion": "bends SeO₄ groups"}, {"frequency_cm-1": 407, "symmetry": "B1g", "relative_intensity": null, "raman_active": true, "kinetic_energy": "O 77%, Se 23%", "motion": "bends SeO₄ groups"}, {"frequency_cm-1": 411, "symmetry": "B1u (∥ c)", "relative_intensity": 2, "raman_active": false, "kinetic_energy": "O 77%, Se 22%", "motion": "bends SeO₄ groups"}, {"frequency_cm-1": 415, "symmetry": "B3u (∥ a)", "relative_intensity": 0, "raman_active": false, "kinetic_energy": "O 81%, Se 19%", "motion": "bends SeO₄ groups"}, {"frequency_cm-1": 417, "symmetry": "Ag", "relative_intensity": null, "raman_active": true, "kinetic_energy": "O 78%, Se 21%", "motion": "bends SeO₄ groups"}, {"frequency_cm-1": 429, "symmetry": "B2g", "relative_intensity": null, "raman_active": true, "kinetic_energy": "O 81%, Se 19%", "motion": "bends SeO₄ groups"}, {"frequency_cm-1": 836, "symmetry": "B1u (∥ c)", "relative_intensity": 6, "raman_active": false, "kinetic_energy": "O 98%", "motion": "stretches Se–O symmetrically"}, {"frequency_cm-1": 836, "symmetry": "Ag", "relative_intensity": null, "raman_active": true, "kinetic_energy": "O 98%", "motion": "stretches Se–O symmetrically"}, {"frequency_cm-1": 836, "symmetry": "B3u (∥ a)", "relative_intensity": 3, "raman_active": false, "kinetic_energy": "O 99%", "motion": "stretches Se–O symmetrically"}, {"frequency_cm-1": 836, "symmetry": "B2g", "relative_intensity": null, "raman_active": true, "kinetic_energy": "O 99%", "motion": "stretches Se–O symmetrically"}, {"frequency_cm-1": 849, "symmetry": "Ag", "relative_intensity": null, "raman_active": true, "kinetic_energy": "O 80%, Se 20%", "motion": "stretches Se–O antisymmetrically"}, {"frequency_cm-1": 855, "symmetry": "B1u (∥ c)", "relative_intensity": 89, "raman_active": false, "kinetic_energy": "O 80%, Se 20%", "motion": "stretches Se–O antisymmetrically"}, {"frequency_cm-1": 857, "symmetry": "Au", "relative_intensity": null, "raman_active": false, "kinetic_energy": "O 79%, Se 21%", "motion": "stretches Se–O antisymmetrically"}, {"frequency_cm-1": 857, "symmetry": "B2u (∥ b)", "relative_intensity": 100, "raman_active": false, "kinetic_energy": "O 78%, Se 22%", "motion": "stretches Se–O antisymmetrically"}, {"frequency_cm-1": 858, "symmetry": "B3g", "relative_intensity": null, "raman_active": true, "kinetic_energy": "O 78%, Se 22%", "motion": "stretches Se–O antisymmetrically"}, {"frequency_cm-1": 858, "symmetry": "B2g", "relative_intensity": null, "raman_active": true, "kinetic_energy": "O 79%, Se 21%", "motion": "stretches Se–O antisymmetrically"}, {"frequency_cm-1": 859, "symmetry": "B1g", "relative_intensity": null, "raman_active": true, "kinetic_energy": "O 78%, Se 22%", "motion": "stretches Se–O antisymmetrically"}, {"frequency_cm-1": 869, "symmetry": "B3u (∥ a)", "relative_intensity": 94, "raman_active": false, "kinetic_energy": "O 79%, Se 21%", "motion": "stretches Se–O antisymmetrically"}, {"frequency_cm-1": 878, "symmetry": "Ag", "relative_intensity": null, "raman_active": true, "kinetic_energy": "O 78%, Se 22%", "motion": "stretches Se–O antisymmetrically"}, {"frequency_cm-1": 880, "symmetry": "B1u (∥ c)", "relative_intensity": 0, "raman_active": false, "kinetic_energy": "O 79%, Se 21%", "motion": "stretches Se–O antisymmetrically"}, {"frequency_cm-1": 890, "symmetry": "B2g", "relative_intensity": null, "raman_active": true, "kinetic_energy": "O 78%, Se 22%", "motion": "stretches Se–O antisymmetrically"}, {"frequency_cm-1": 892, "symmetry": "B3u (∥ a)", "relative_intensity": 0, "raman_active": false, "kinetic_energy": "O 78%, Se 22%", "motion": "stretches Se–O antisymmetrically"}]}, "ground_state": {"method": "r²SCAN", "program": "dft", "energy_above_hull_meV_per_atom": 0, "magnetic_order": "none"}, "notes_on_the_results": {"notes": ["The second strongest line, at 869 cm⁻¹, is 94% as strong as the strongest, so a small error could make them change places.", "The Born charges, as means over directions and each element's atoms, are 1.26 for Rb, 3.01 for Se and −1.38 for O. A line's dipole needn't follow from the mean Born charges, since their principal values run from −2.01 to −1.01 for O.", "The remaining notes are on the crystal's structure and ground state.", "Learned potentials relaxed some other structures of this formula and put them higher, and DFT didn't calculate them, so one may still be lower."]}, "run_times": {"this_property": ["r²SCAN DFPT Γ-point phonons, permittivity and Born charges with their ground state (28 atoms, 24 k-points, further k-points of its own for the field's response): 92 s on 16 vCPUs (AMD EPYC)."]}}